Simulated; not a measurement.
{"material": "amorphous SiO₂/largely crystalline HfO₂ with an oxide layer of 75% La and 25% Sn", "family": "dipole layers between amorphous silica and largely crystalline hafnia", "design": {"dopant": "Sn", "codopant": "La", "share": 75}, "added_cations_1e14_per_cm2": {"La": 5.44, "Sn": 1.81}, "method": "Learned potentials made this structure. NEP89 quenched the two films, and PET-MAD relaxed them, and then, with every mass set to 25 u, melted the middle of the stack at 5000 K, held it at 3200 K for 4.5 ps, cooled it to 1400 K in 9 ps and then to 100 K, and relaxed it. r²SCAN at 500 eV (PAW, Γ point, dipole correction) then relaxed it for up to 12 steps, towards 0.12 eV/Å. Atoms tagged 0 stayed where the potentials put them, and those tagged 2 moved as one body. The undoped stacks' and crystalline oxides' values were calculated beforehand in the DFT code, with the same PAW files. A threshold shift is the vacuum step of a blank, which is the same stack with a layer of HfO₂, less this stack's.", "check_against_measurements": "This method missed its check: for six elements, differences between mean shifts were 0.32 V off, where 0.25 was allowed and predicting no change gives 0.44. That supports a large change's direction, and not its size. The other quantities are unchecked. No measured shift was compared for Sn.", "limits": "There is no silicon channel, gate metal or fixed charge, and the layer was put at the interface by hand. The potentials have no explicit long-range electrostatics. PET-MAD's energies favour large dipoles more than r²SCAN's do, so it probably exaggerates differences between layers. The slab's free faces can set its gap. The melt's height is fixed by an assumed volume for each oxide, which the added thickness mostly repeats.", "note": "This is one small glass. Its step scatters from glass to glass by 0.6 to 1.2 V, depending on the layer, so only the mean of many is a prediction. A state's shares are as the DFT code divides it among the atoms, and another division would give other shares.", "zero_of_the_shifts": "The blank only adds HfO₂ to HfO₂, which should shift nothing, yet its vacuum step lies 0.26 ± 0.05 V from that of the stack with no layer, for an unknown cause. So the zero of these shifts is unsure by about that much, and those from the blank were mostly more negative than the measured ones.", "threshold_shift_of_all_cells_V": {"mean": -0.511, "standard_error": 0.065, "cells": 123, "mean_from_the_stack_with_no_layer": -0.237}, "r2SCAN": {"vacuum_step_hafnia_less_silica_eV": 0.472, "slab_gap_eV": 2.674, "highest_filled_state_shares": {"O": 0.95, "Si": 0.0, "Hf": 0.05, "La": 0.0, "Sn": 0.0}, "lowest_empty_state_shares": {"O": 0.59, "Si": 0.06, "Hf": 0.0, "La": 0.06, "Sn": 0.29}, "threshold_shift_V": -1.246, "largest_force_left_eV_per_angstrom": 0.093, "dopants": {"La": {"effective_coordination_number": 5.25, "oxygen_bond_angstrom": 2.436, "share_of_its_oxygens_on_Si": 0.4, "share_of_its_oxygens_on_Hf": 0.52}, "Sn": {"effective_coordination_number": 5.13, "oxygen_bond_angstrom": 2.037, "share_of_its_oxygens_on_Si": 0.73, "share_of_its_oxygens_on_Hf": 0.09}}, "Si_O_Si_bridges": 41, "oxygens_on_one_Si": 14, "O_O_bonds": 0}, "structure_from_the_learned_potentials": {"cell_angstrom": [10.5, 10.5, 30.0], "elements": "O O O O O O Si O O O O Si O Si O O O O O O Si Si O O O Si O O Si Si O O Si O O O Si Si O O O Si O Si O Si O O O O O Si Si Si O O Si Si O Si O Si O Si O O O Si O O O Si O O O Hf O O O Hf Hf Hf O O O Hf Hf O O O O O O O O O O O Hf O O Hf O Hf O Hf O O Hf Hf O O Hf O O Hf Hf Hf O O O O O Hf Hf Hf O O O O O O Hf O O O Hf Hf O O Hf Hf O O La O La O O O O O Sn O O La Sn La O O La La O O O", "tags": "100011010110110101000100011010111101001101001011100110001101101100100010121122221211212212122221111112212112212121122112222121111212211211122212111111111111111111111", "positions_angstrom": [[0.331, 4.317, 17.042], [0.661, 9.747, 8.441], [6.392, 0.08, 6.176], [7.056, 6.276, 8.066], [10.003, 7.825, 15.941], [6.539, 4.419, 9.9], [3.548, 4.322, 8.688], [10.432, 9.601, 13.952], [1.014, 5.761, 5.818], [2.186, 7.737, 9.509], [4.434, 6.694, 14.265], [2.032, 4.522, 6.117], [4.674, 8.013, 9.322], [5.873, 8.903, 9.929], [0.21, 8.219, 6.323], [8.739, 2.128, 9.772], [8.786, 9.761, 7.166], [3.654, 5.52, 9.755], [6.623, 9.384, 8.59], [3.448, 2.837, 9.335], [7.683, 5.137, 8.997], [4.934, 0.911, 11.761], [4.848, 4.446, 7.718], [6.923, 8.059, 6.241], [3.56, 4.6, 5.465], [10.339, 6.11, 9.787], [7.646, 3.176, 11.925], [0.083, 6.417, 8.229], [0.982, 8.778, 9.742], [8.781, 2.547, 8.19], [10.299, 7.061, 13.504], [2.264, 3.73, 12.322], [0.337, 8.144, 14.579], [3.311, 0.809, 11.806], [0.452, 0.403, 6.063], [10.11, 3.355, 11.862], [10.4, 6.648, 6.619], [6.131, 1.59, 6.743], [0.835, 4.935, 10.33], [7.596, 2.025, 14.469], [1.228, 3.154, 5.668], [1.119, 3.535, 11.26], [7.602, 1.926, 7.303], [0.953, 1.858, 6.629], [10.36, 7.71, 10.375], [5.069, 4.354, 6.112], [8.777, 5.737, 10.069], [5.529, 10.238, 10.824], [9.136, 0.919, 12.135], [2.431, 1.623, 7.238], [10.278, 2.245, 7.683], [2.2, 0.666, 10.633], [8.928, 2.34, 11.386], [3.51, 1.493, 8.431], [5.62, 2.829, 5.791], [5.017, 1.381, 7.897], [2.976, 6.645, 15.011], [6.254, 3.704, 11.336], [8.871, 6.285, 6.133], [3.564, 7.107, 10.066], [1.255, 9.87, 10.914], [7.275, 6.494, 6.474], [5.324, 2.38, 11.197], [6.608, 0.713, 14.423], [2.263, 4.556, 7.729], [8.531, 4.134, 8.058], [6.642, 7.946, 11.027], [10.399, 9.663, 6.995], [6.222, 5.468, 5.719], [3.064, 0.186, 9.24], [5.39, 0.867, 13.316], [7.186, 9.444, 7.055], [9.514, 6.439, 18.756], [4.101, 10.203, 24.523], [6.34, 0.933, 18.569], [9.443, 7.628, 20.333], [9.337, 2.556, 22.521], [7.597, 7.763, 24.477], [7.603, 10.205, 24.525], [5.848, 3.804, 24.105], [6.004, 2.155, 20.094], [7.6, 1.145, 23.0], [0.6, 8.934, 20.773], [5.188, 3.239, 18.529], [4.099, 2.51, 24.472], [0.728, 10.398, 19.403], [4.103, 6.39, 22.999], [9.35, 0.026, 22.711], [2.614, 9.246, 19.225], [4.098, 4.953, 24.531], [2.115, 5.394, 14.526], [2.343, 2.55, 22.52], [0.604, 4.95, 24.535], [9.345, 7.804, 22.52], [5.852, 0.027, 22.708], [8.168, 4.792, 15.908], [2.992, 3.273, 16.288], [5.658, 8.73, 19.258], [2.283, 2.641, 20.317], [7.307, 8.694, 16.877], [9.853, 1.34, 18.683], [5.853, 9.055, 24.097], [5.846, 2.553, 22.517], [2.445, 8.439, 17.357], [7.598, 4.955, 24.535], [9.238, 2.391, 20.262], [0.116, 2.416, 14.634], [0.594, 2.508, 24.476], [9.347, 3.805, 24.11], [5.789, 9.823, 17.586], [5.852, 5.274, 22.715], [4.094, 1.754, 20.794], [7.6, 6.393, 23.005], [9.31, 9.235, 19.065], [7.634, 10.027, 13.94], [2.354, 9.052, 24.098], [0.604, 6.387, 23.003], [9.238, 9.307, 17.079], [7.146, 7.036, 13.57], [2.359, 7.799, 22.513], [7.593, 2.512, 24.478], [4.107, 7.761, 24.471], [9.352, 5.278, 22.723], [2.234, 7.701, 20.451], [4.1, 1.141, 22.998], [0.589, 5.24, 18.794], [0.656, 1.294, 20.929], [0.62, 6.415, 20.853], [5.546, 5.984, 18.282], [0.609, 7.758, 24.469], [5.374, 4.362, 15.949], [2.352, 5.272, 22.713], [9.351, 9.056, 24.103], [2.613, 4.251, 19.08], [7.627, 6.766, 20.814], [0.602, 10.199, 24.528], [5.794, 6.988, 19.983], [4.067, 4.529, 17.596], [7.696, 3.296, 19.377], [2.348, 0.024, 22.709], [0.599, 1.14, 23.002], [2.35, 3.804, 24.105], [2.092, 1.393, 18.817], [5.853, 7.802, 22.513], [10.141, 4.765, 14.804], [0.298, 3.723, 20.087], [8.651, 8.452, 12.433], [9.211, 0.554, 16.175], [1.96, 8.004, 15.005], [3.802, 7.283, 11.654], [1.314, 2.03, 10.51], [4.002, 6.659, 20.829], [5.512, 6.782, 12.52], [1.838, 6.893, 18.6], [0.875, 9.749, 17.323], [6.615, 6.393, 16.004], [9.367, 0.919, 14.193], [1.013, 2.051, 16.854], [5.511, 4.752, 12.337], [4.052, 9.342, 16.798], [7.097, 2.836, 16.948], [3.681, 3.662, 14.164], [5.993, 0.666, 15.901], [7.646, 1.253, 20.941], [3.362, 6.561, 16.585]]}, "structure_after_r2SCAN": {"cell_angstrom": [10.5, 10.5, 30.0], "elements": "O O O O O O Si O O O O Si O Si O O O O O O Si Si O O O Si O O Si Si O O Si O O O Si Si O O O Si O Si O Si O O O O O Si Si Si O O Si Si O Si O Si O Si O O O Si O O O Si O O O Hf O O O Hf Hf Hf O O O Hf Hf O O O O O O O O O O O Hf O O Hf O Hf O Hf O O Hf Hf O O Hf O O Hf Hf Hf O O O O O Hf Hf Hf O O O O O O Hf O O O Hf Hf O O Hf Hf O O La O La O O O O O Sn O O La Sn La O O La La O O O", "tags": "100011010110110101000100011010111101001101001011100110001101101100100010121122221211212212122221111112212112212121122112222121111212211211122212111111111111111111111", "positions_angstrom": [[0.19, 4.022, 16.958], [0.661, 9.747, 8.441], [6.392, 0.08, 6.176], [7.056, 6.276, 8.066], [9.974, 7.532, 15.772], [6.55, 4.372, 9.86], [3.548, 4.322, 8.688], [10.362, 9.377, 13.819], [1.014, 5.761, 5.818], [2.156, 7.727, 9.45], [4.305, 6.416, 14.12], [2.032, 4.522, 6.117], [4.637, 7.975, 9.182], [5.836, 8.804, 9.878], [0.21, 8.219, 6.323], [8.727, 2.107, 9.752], [8.786, 9.761, 7.166], [3.641, 5.52, 9.742], [6.623, 9.384, 8.59], [3.448, 2.837, 9.335], [7.683, 5.137, 8.997], [4.934, 0.832, 11.7], [4.848, 4.446, 7.718], [6.923, 8.059, 6.241], [3.56, 4.6, 5.465], [10.333, 6.102, 9.785], [7.654, 3.145, 11.913], [0.083, 6.417, 8.229], [0.971, 8.772, 9.741], [8.781, 2.547, 8.19], [10.217, 6.85, 13.32], [2.326, 3.645, 12.167], [0.284, 7.91, 14.408], [3.306, 0.818, 11.771], [0.452, 0.403, 6.063], [10.116, 3.318, 11.824], [10.4, 6.648, 6.619], [6.131, 1.59, 6.743], [0.817, 4.912, 10.292], [7.597, 1.847, 14.437], [1.228, 3.154, 5.668], [1.113, 3.494, 11.196], [7.602, 1.926, 7.303], [0.953, 1.858, 6.629], [10.349, 7.705, 10.356], [5.069, 4.354, 6.112], [8.767, 5.746, 10.07], [5.477, 10.087, 10.831], [9.131, 0.856, 12.063], [2.431, 1.623, 7.238], [10.278, 2.245, 7.683], [2.184, 0.654, 10.614], [8.93, 2.295, 11.369], [3.51, 1.493, 8.431], [5.62, 2.829, 5.791], [5.017, 1.381, 7.897], [2.848, 6.391, 14.861], [6.257, 3.597, 11.265], [8.871, 6.285, 6.133], [3.538, 7.115, 9.994], [1.272, 9.842, 10.914], [7.275, 6.494, 6.474], [5.422, 2.224, 11.03], [6.572, 0.571, 14.349], [2.263, 4.556, 7.729], [8.531, 4.134, 8.058], [6.572, 7.762, 10.91], [10.399, 9.663, 6.995], [6.222, 5.468, 5.719], [3.064, 0.186, 9.24], [5.353, 0.858, 13.262], [7.186, 9.444, 7.055], [9.463, 6.163, 18.616], [4.035, 9.852, 24.379], [6.212, 0.737, 18.434], [9.373, 7.329, 20.196], [9.271, 2.205, 22.378], [7.531, 7.411, 24.334], [7.537, 9.854, 24.382], [5.782, 3.452, 23.962], [5.93, 1.888, 20.016], [7.534, 0.794, 22.857], [0.551, 8.605, 20.632], [5.133, 3.09, 18.518], [4.032, 2.159, 24.329], [0.69, 10.069, 19.271], [4.037, 6.039, 22.856], [9.284, -0.325, 22.568], [2.596, 8.909, 19.103], [4.031, 4.602, 24.387], [1.961, 5.149, 14.413], [2.277, 2.198, 22.377], [0.537, 4.598, 24.392], [9.279, 7.452, 22.376], [5.786, -0.324, 22.565], [8.014, 4.654, 15.838], [2.904, 3.029, 16.214], [5.717, 8.537, 19.2], [2.208, 2.312, 20.195], [7.291, 8.462, 16.745], [9.803, 1.014, 18.552], [5.786, 8.704, 23.954], [5.78, 2.202, 22.374], [2.429, 8.126, 17.252], [7.532, 4.603, 24.391], [9.177, 2.053, 20.14], [0.093, 2.216, 14.524], [0.527, 2.156, 24.332], [9.281, 3.453, 23.966], [5.783, 9.573, 17.486], [5.786, 4.923, 22.572], [4.023, 1.437, 20.656], [7.534, 6.042, 22.862], [9.275, 8.934, 18.916], [7.548, 9.886, 13.781], [2.288, 8.701, 23.954], [0.538, 6.036, 22.859], [9.238, 9.014, 16.938], [7.011, 6.893, 13.487], [2.293, 7.448, 22.37], [7.526, 2.16, 24.334], [4.041, 7.409, 24.327], [9.285, 4.926, 22.579], [2.171, 7.362, 20.319], [4.034, 0.79, 22.854], [0.509, 4.932, 18.72], [0.598, 0.952, 20.787], [0.551, 6.083, 20.705], [5.403, 5.826, 18.178], [0.542, 7.407, 24.326], [5.264, 4.116, 15.894], [2.285, 4.92, 22.569], [9.285, 8.705, 23.959], [2.508, 3.945, 18.977], [7.571, 6.435, 20.67], [0.535, 9.848, 24.385], [5.742, 6.786, 19.914], [3.97, 4.308, 17.546], [7.665, 3.009, 19.266], [2.282, -0.328, 22.566], [0.533, 0.788, 22.859], [2.283, 3.452, 23.962], [2.047, 1.069, 18.689], [5.786, 7.451, 22.37], [9.996, 4.583, 14.776], [0.225, 3.391, 19.977], [8.547, 8.249, 12.367], [9.21, 0.274, 16.049], [1.905, 7.781, 14.818], [3.785, 7.341, 11.569], [1.271, 1.988, 10.429], [3.942, 6.358, 20.692], [5.404, 6.609, 12.432], [1.798, 6.56, 18.454], [0.859, 9.432, 17.184], [6.426, 6.218, 15.934], [9.343, 0.726, 14.103], [0.912, 1.796, 16.781], [5.432, 4.603, 12.23], [4.107, 8.916, 16.702], [6.996, 2.667, 16.916], [3.602, 3.419, 14.135], [5.934, 0.439, 15.806], [7.568, 0.931, 20.793], [3.254, 6.27, 16.423]]}, "run_times": ["melt and quench of 2 cells with the learned potential PET-MAD, 64 runs (165 atoms): 2,073 to 5,273 s each on 4 vCPUs (AMD EPYC, Intel Xeon).", "r²SCAN relaxation, 128 runs (165 atoms): 131 to 2,076 s each on 16 vCPUs (AMD EPYC, Intel Xeon).", "HSE06 single point, 4 runs (165 atoms): 405 to 463 s each on 16 vCPUs (AMD EPYC)."]}